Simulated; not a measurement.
{"formula": "Y5Fe2Cu", "space_group": "I4/mcm", "property": "electric field gradients and quadrupole couplings", "method": {"name": "r²SCAN", "program": "dft", "known_error": "In our tests on 74 crystals, none a known magnet or with a U, 83 quadrupole couplings lay typically 10% from the measured ones, but small ones can be far off, and in four salts with nearly degenerate d orbitals Fe's Mössbauer splittings were mostly 1.6 to 3 times too large."}, "notes": ["The gradients are for atoms at rest. Vzz is the tensor's principal value of largest size. A coupling is the size of eQVzz/h, for the isotope's tabulated quadrupole moment Q (Stone, IAEA, INDC(NDS)-0833, 2021). A site's number counts its element's sites in the structure's order.", "The gradients are those of the magnetic state, whose order, uneven filling of the orbitals or slight distortion can give a site a gradient or an asymmetry that the structure's symmetry forbids. Where it makes a site's atoms differ, the largest is given. An NQR line leaves out the hyperfine field of that order, which would split it.", "The remaining notes are on the crystal's structure and ground state.", "r²SCAN puts the magnetic metals Cr, Fe and Co too low in energy beside many of their compounds, so one that has been made can seem unstable, most of all where that element is among its competing phases.", "r²SCAN can give a metal moments that are too large, or that the real one lacks, and can choose the wrong order."], "caution": "Some of these results are doubtful; see the notes after them.", "values": {"sites": {"Y1": {"Vzz_1e21_V_per_m2": 4.37, "asymmetry": 0.0}, "Y2": {"Vzz_1e21_V_per_m2": 0.62, "asymmetry": 0.39}, "Fe": {"Vzz_1e21_V_per_m2": 2.59, "asymmetry": 0.51}, "Cu": {"Vzz_1e21_V_per_m2": -0.07, "asymmetry": 0.0, "Vzz_axis": "along c", "isotope": "63Cu", "quadrupole_coupling_size_MHz": 0.383, "highest_NQR_line_MHz": 0.192}}}, "structure": {"cell": {"a": 7.249, "c": 14.9}, "sites": [["Y", "4c", 0, 0, 0], ["Y", "16l", 0.1764, 0.6764, 0.1451], ["Fe", "8h", 0.3906, 0.8906, 0], ["Cu", "4a", 0, 0, 0.25]], "relaxed_in": "r²SCAN", "starting_structure": "a guess, made by putting other elements into a known structure and scaling its cell"}, "ground_state": {"method": "r²SCAN", "program": "dft", "energy_above_hull_meV_per_atom": 104, "magnetic_order": "ferromagnetic"}, "notes_on_the_results": {"notes": ["At Cu, a coarser mesh of k-points changes the gradient by 13%.", "By Löwdin's projections, Cu's d orbitals hold 9.70 electrons, and dxy + dx²−y² − (dxz + dyz)/2 − dz² is +0.01, with z along the axis of Vzz. These counts move charge from anions to cations, so they compare only between sites with like neighbours, and to about 0.03 electron. A positive imbalance makes Vzz more positive, but uneven p orbitals, which aren't counted, often outweigh it.", "At Y1, Y2 and Fe, a coarser mesh of k-points may change the gradient by up to a quarter, or by 0.04 × 10²¹ V/m² where it is small."]}, "run_times": {"this_property": ["r²SCAN single point with electric field gradients, 2 runs (16 atoms, spin-polarised): 31 s (245 k-points) and 1.9 min (600 k-points) on 16 vCPUs.", "r²SCAN single point (16 atoms, 256 k-points, spin-polarised): 42 s on 16 vCPUs (AMD EPYC).", "Together these used 50 vCPU-minutes."]}}